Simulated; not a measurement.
{"formula": "LaScNi2", "space_group": "R-3m", "property": "orbital make-up of the electronic states", "method": {"name": "r²SCAN, with Löwdin's projections of the states", "program": "our DFT code", "known_error": "In our tests on 61 crystals, our DFT code and VASP agreed within 0.05 eV on a centre and 1 point on a share nine times in ten, but another choice of orbitals often changes a share by 10 to 60% of itself, and typically moves a centre by 0.1 eV, or by 0.3 for an early metal's d and 0.7 for a metal's p."}, "notes": ["Our DFT code projects the states on free atoms' orbitals, made orthogonal by Löwdin's method, and our own script averages over energy, so counts and shares are approximate.", "A shell's centre is the mean energy of the middle 80% of its filled states, over all its element's atoms, and its marks are the means around their 10% and 90% points. Its count includes its share of the bonds, so a formally empty shell has one too.", "Energies are from the Fermi level, and states are counted down to −12 eV, or −17 for La 5d and Sc 3d. A shell may have gaps between its marks, so its centre is a mean and needn't be a level. Weight in a distant band can pull a mark far out, and the centre too.", "Densities of states are of both spins, and are converged to about 5%, except beside narrow peaks and in dips. Those at the Fermi level are averaged over about 0.1 eV, so beside a steep edge they take in its tail.", "The rest of the states lies in shells that aren't named, such as most elements' outer s, or in no orbital, as between the atoms. Most metals' empty p shells aren't projected on, so their neighbours' counts and shares take in part of that weight.", "The d shells of La and Sc are wide enough to take in part of the neighbours' states, so their weight in the filled states and at the Fermi level can be too high.", "The f shell of La is empty in the free atom, so its count is mixed in from other states, and its weight in the filled states and at the Fermi level depends much on the projection."], "values": {"filled_shells": {"La 5d": {"electrons_per_atom": 2.5, "centre_eV": -1.85, "lower_mark_eV": -3.7, "upper_mark_eV": -0.2}, "La 4f": {"electrons_per_atom": 0.2, "centre_eV": -1.39, "lower_mark_eV": -2.6, "upper_mark_eV": -0.2}, "Sc 3d": {"electrons_per_atom": 1.8, "centre_eV": -1.79, "lower_mark_eV": -3.5, "upper_mark_eV": -0.2}, "Ni 3d": {"electrons_per_atom": 8.9, "centre_eV": -1.72, "lower_mark_eV": -2.6, "upper_mark_eV": -1.0}}, "states_at_the_fermi_level_per_eV_per_atom": 0.79, "mean_states_per_eV_per_atom_in_ranges_from_the_fermi_level": {"−1.5 to 0 eV": 1.68, "−0.3 to 0 eV": 0.87, "0 to 0.3 eV": 0.78, "0 to 1.5 eV": 0.79}, "shares_at_the_fermi_level_percent": {"La 5d": 31, "Sc 3d": 27, "Ni 3d": 18, "La 4f": 3, "the rest": 21}, "states_at_the_fermi_level_per_eV_per_atom_of_its_element": {"La 5d": 0.98, "La 4f": 0.09, "Sc 3d": 0.86, "Ni 3d": 0.29}}, "structure": {"cell": {"a": 4.418, "c": 14.252}, "sites": [["La", "3a", 0, 0, 0], ["Sc", "3b", 0, 0, 0.5], ["Ni", "6c", 0, 0, 0.2076]], "relaxed_in": "r²SCAN", "starting_structure": "a calculated one from the Alexandria database"}, "ground_state": {"method": "r²SCAN", "program": "our DFT code", "energy_above_hull_meV_per_atom": 112, "magnetic_order": "none"}, "notes_on_the_results": {"notes": ["Within 1.5 eV of the Fermi level the density of states, per eV and atom and averaged over about 0.1 eV, is highest (4.25) at −1.45 eV. It stays above half of that from −2.38 to −1.07 eV, which reaches beyond those 1.5 eV. Within 1.5 eV of the Fermi level it is lowest (0.41) at +0.65 eV."]}, "run_times": {"this_property": ["Our DFT code, r²SCAN single point with density of states (4 atoms, 10×10×10 k-mesh, 18×18×18 k-mesh for the density of states): 32 s on 4 vCPUs (AMD EPYC)."]}}